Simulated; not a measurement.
{"formula": "Mg2Ge", "space_group": "Fm-3m", "property": "a structure, formation energy and energy above competing phases from up to four learned potentials", "method": {"name": "a look by learned potentials, starting from the crystal as relaxed in r²SCAN", "program": "UPET 0.3.1; MACE 0.3.16; ASE 3.30", "run_in": "the learned potential PET-MAD", "as_run": ["Learned potentials relaxed the crystal again, with its symmetry kept, so the structure and all values here come from their relaxations and not from DFT's. They give no moments and no gap. This is PET-MAD's structure."], "in_general": "Up to four learned potentials, and not DFT, relax the crystal, its elements and its likeliest competing phases: PET-MAD 1.6 and PET-OMATPES, which learned r²SCAN, and PET-OMat and MACE-MPA-0, which learned PBE. The first that suits it gives the values. None has dispersion or tells magnetic orders apart. For nine in ten dense, nonmagnetic crystals, volume was within 1% of r²SCAN's, and energy above competing phases within 25 meV per atom. ASE relaxes each structure, and our own scripts compare their energies. A gas is taken as a solid, with a fixed correction to r²SCAN's gas in the potentials that learned that functional."}, "notes": ["potential | learned from | space group | volume (Å³ per atom) | formation energy (eV per atom) | height above the lowest mixture (meV per atom)", "Fixed settings of the potentials' relaxations of a crystal and its competing phases, unless a run says otherwise: BFGS moves the atoms and the cell together, in steps of up to 0.15 Å, until the forces are under 0.003 eV/Å or ten energies in a row lie within 0.04 meV per atom. It stops after 300 steps, or fewer in a cell of over 20 atoms, and has then settled only if its energy moved by under 2 meV per atom in the last fifth of those steps."], "structure": {"cell": {"a": 6.367}, "sites": [["Mg", "8c", 0.25, 0.25, 0.25], ["Ge", "4a", 0, 0, 0]], "relaxed_in": "r²SCAN", "starting_structure": "a measured one from the Crystallography Open Database"}, "values": {"volume_in_a_learned_potential_at_its_own_relaxed_structure_in_Å³_per_atom": 21.51, "formation_energy_in_a_learned_potential_at_its_own_relaxed_structures_in_eV_per_atom": -0.357, "energy_above_competing_phases_in_a_learned_potential_at_its_own_relaxed_structures_in_meV_per_atom": -111}, "notes_on_the_results": {"notes": ["Learned potentials relaxed the crystal again, with its symmetry kept, so the structure and all values here come from their relaxations and not from DFT's. They give no moments and no gap. This is PET-MAD's structure.", "Relaxed Mg₂Ge: space group Fm-3m, 3 atoms in the primitive cell, 21.51 Å³ per atom, 3.12 g/cm³", "{\"group\": \"Fm-3m\", \"cell\": {\"a\": 6.367}, \"sites\": [[\"Mg\", \"8c\", 0.25, 0.25, 0.25], [\"Ge\", \"4a\", 0, 0, 0]]}", "Neighbours: Mg has 4 Ge at 2.76 Å and 6 Mg at 3.18 Å. Ge has 8 Mg at 2.76 Å [cube].", "PET-MAD | r²SCAN | Fm-3m | 21.51 | −0.357 | −111", "PET-OMATPES | r²SCAN | Fm-3m | 21.47 | −0.346 | −117", "PET-OMat | PBE | Fm-3m | 21.94 | −0.270 | −67", "MACE-MPA-0 | PBE | Fm-3m | 21.71 | −0.271 | −74", "Each potential's energies are on its own scale. It relaxed the elements too, and the listed phases that were likeliest to compete: 4 compounds of other formulas. In PET-MAD the energy above these competing phases is −111 meV per atom, which is the height above the mixture.", "In PET-MAD, PET-OMATPES and PET-OMat, the lowest mixture is 93% Mg₉Ge₅ (structure by analogy, space group P6_3/m) and 7% elemental Mg (space group P6_3/mmc), by atoms. In MACE-MPA-0, it is 93% Mg₉Ge₅ (structure by analogy, space group R-3) and 7% elemental Mg (space group P6_3/mmc), by atoms.", "Relaxing the crystal took 0 steps in PET-MAD, 4 steps in PET-OMATPES, 2 steps in PET-OMat and 2 steps in MACE-MPA-0."]}, "run_times": {"this_calculation": ["The learned potentials MACE-MPA-0, PET-MAD, PET-OMat and PET-OMATPES, relaxation in each, 8 runs: from 22 s (3 atoms) to 36 s (28 atoms) on 4 vCPUs (AMD EPYC), summing to 3.9 min."]}}